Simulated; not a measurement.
{"formula": "MgBeSn2P4", "space_group": "I-4", "property": "point defect", "of": {"defect": "Li on Mg's site"}, "method": {"name": "HSE06 supercell at one k-point, with the atoms held where r²SCAN left them after a search in PBEsol, and corrected for its size", "program": "VASP 6.6.1, with our DFT code for the band gap and the permittivities, and pydefect 0.10.1 for the correction", "known_error": "Only two deep acceptors' levels were checked, which were 0.06 and 0.13 eV deeper than measured."}, "notes": ["Charges from +1 to −1 were calculated, in a supercell of 48 atoms whose images lie 10.5 Å apart. There, at one mean-value k-point, away from Γ, VASP relaxed seven defect structures with PBEsol, and then, with r²SCAN, the best at each charge that the defect held. A relaxation stops, often at its first step in the second functional, once it is predicted to gain under 4 meV more in the first or 8 meV in the second, and that gain is counted. One that runs out of steps may have up to 50 meV left. The size correction (after Kumagai and Oba) uses a static permittivity of 11.4 to 11.7 by axis.", "Only the nearest neighbours are listed, so longer bonds may be left out.", "The remaining notes are on the crystal's structure and ground state.", "The gap in r²SCAN is typically 20 to 30% too narrow, by our tests."], "caution": "Some of these results are doubtful; see the notes after them.", "values": {"host_band_gap_eV": 1.88, "stable_charges": [0, -1], "transition_levels": [{"charges": "0/-1", "above_valence_band_eV": null, "below_conduction_band_eV": null}]}, "structure": {"cell": {"a": 5.613, "c": 11.34}, "sites": [["Mg", "2a", 0, 0, 0], ["Be", "2c", 0, 0.5, 0.25], ["Sn", "2b", 0, 0, 0.5], ["Sn", "2d", 0, 0.5, 0.75], ["P", "8g", 0.2251, 0.2739, 0.1346]], "relaxed_in": "r²SCAN", "starting_structure": "a calculated one from the Open Quantum Materials Database"}, "ground_state": {"method": "r²SCAN", "program": "our DFT code", "energy_above_hull_meV_per_atom": 30, "magnetic_order": "none"}, "notes_on_the_results": {"notes": ["VASP then ran HSE06 on two of the defect's structures and on the perfect cell, with the atoms held. Those are the states that were stable in r²SCAN or might become so, and the hybrid hasn't tested any other charge. The valence-band top is the perfect cell's highest level, moved by r²SCAN's step from its k-point to the true top, and the gap of 1.9 eV is HSE06's by our DFT code. These values leave out spin–orbit coupling, which narrows the ground state's gap by 0.02 eV.", "A carrier is widely spread in the hybrid. In so small a cell its exchange with itself and the size correction then make its level too deep, so that isn't settled. In our tests such acceptors came out 0.15 to 0.35 eV deeper than measured.", "As the Fermi level rises through the gap, the defect's charge goes from 0 to −1. (0/−1) isn't settled, and came out 0.17 eV above the valence-band top and 1.70 eV below the conduction-band bottom. No positive state was found to be stable in the gap.", "Counting from the valence-band top, the study from r²SCAN's energies, in the same gap, has (0/−1) shallow, about 0.054 eV from the valence-band top by a hydrogen-like model.", "At a charge of −1, it has 4 P at 2.42 Å, where Mg had 4 P at 2.51 Å. At a charge of 0, with one unpaired electron and 48% of the atoms' spin on two P, it has 4 P at 2.42 to 2.51 Å, where Mg had 4 P at 2.51 Å.", "At a charge of 0 a carrier has a wide orbital, which in so small a cell gains up to 0.12 eV too much by exchange with itself, so it may be bound that much less."]}, "run_times": {"this_property": ["Our DFT code, r²SCAN single point (8 atoms, 4×4×4 k-mesh): 4 s on 4 vCPUs (AMD EPYC).", "Our DFT code, HSE06 single point with band energies (8 atoms, 75 k-points, bands at 3 k-points): 85 s on 16 vCPUs (Intel Xeon).", "Our DFT code, r²SCAN single point with band energies (8 atoms, 5×5×5 k-mesh, bands at 4 k-points): 6 s on 4 vCPUs (Intel Xeon 6975P-C).", "Our DFT code, r²SCAN DFPT Γ-point phonons, permittivity and Born charges with their ground state (8 atoms, 75 k-points, further k-points of its own for the field's response): 62 s on 4 vCPUs (Intel Xeon Platinum 8488C).", "pydefect, finite-size charge corrections, 8 runs: 2 s each on 4 vCPUs, summing to 16 s.", "Its runs, timed or not, include those on the perfect crystal, and the semilocal search for the defect's structures."]}}